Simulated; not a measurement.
{"formula": "Pr2Ta2O7Cl2", "space_group": "C2/m", "property": "refractive index and optical absorption", "method": {"name": "r²SCAN by independent particles, moved to HSE06's gap, without excitons, local fields, phonons or spin–orbit coupling", "program": "our DFT code"}, "notes": ["The 4f electrons of Pr are held in the core, so every transition from or to them is missing, and the real crystal can absorb light below these onsets.", "The onsets share the error of HSE06's gap. In our tests on 35 oxides of early transition metals to which it gave over 4 eV, HSE06's gap was always wider than the measured one, mostly an edge of absorption, by 1.0 eV on average.", "Coordinates of k are in the reciprocal axes of the conventional cell.", "The remaining notes are on the crystal's structure and ground state.", "Pr is calculated as trivalent, with its 4f electrons held in the core, so their moment and levels are left out. Its PAW file is pslibrary's, regenerated with an added f projector that was set by agreement with VASP.", "Pr's filled 4f level can really lie above the anions' bands, and narrow the gap greatly.", "The gap in r²SCAN is usually too narrow, unless a real 4f level lies inside it.", "The ground state's values with spin–orbit coupling are our DFT code's without it, plus the changes that VASP finds in r²SCAN, since our DFT code can't add it with our PAW files that hold 4f electrons in the core."], "caution": "Some of these results are doubtful; see the notes after them.", "values": {"refractive_index_at_long_wavelengths": 2.08, "electronic_permittivity": 4.31, "refractive_index_at_589_nm": 2.12, "refractive_index_at_589_nm_by_polarisation": {"nearly perpendicular to the ab plane": 2.11, "at 7° from a": 2.12, "along b": 2.14}, "birefringence_at_long_wavelengths": 0.027, "birefringence_at_589_nm": 0.034, "abbe_number": 35, "onset_of_direct_absorption_at_1_per_μm_eV": 4.79, "onset_above_band_gap_eV": 0.13, "onset_of_direct_absorption_at_10_per_μm_eV": 5.53, "direct_absorption_at_589_nm_per_μm": 0, "efficiency_of_an_ideal_solar_cell_0.5_μm_thick_by_direct_absorption_percent": 0.0}, "structure": {"cell": {"a": 15.475, "b": 3.936, "c": 6.938, "beta": 113.48}, "sites": [["Pr", "4i", 0.3093, 0, 0.3353], ["Ta", "4i", 0.0342, 0, 0.2967], ["O", "2a", 0, 0, 0], ["O", "4i", 0.0802, 0, 0.6518], ["O", "4i", 0.1729, 0, 0.4278], ["O", "4i", 0.4565, 0, 0.6665], ["Cl", "4i", 0.3224, 0, 0.9326]], "relaxed_in": "r²SCAN", "starting_structure": "a calculated one from the Materials Project"}, "ground_state": {"method": "r²SCAN", "program": "our DFT code", "energy_above_hull_meV_per_atom": 0, "magnetic_order_without_4f_moments": "none"}, "notes_on_the_results": {"notes": ["Every transition is moved up by 0.94 eV, which makes the least direct gap 4.67 eV, as in HSE06. That is also its band gap.", "The transition across r²SCAN's least direct gap, at the zone-boundary point k = (1, 0, 0), is forbidden or nearly so: its Kane energy 2|p|²/m is under 0.01 eV. The first transition at that point whose mean Kane energy is 1 eV or more lies 1.20 eV higher.", "Some polarisation reaches 1 per μm at 4.67 eV, and at 5.14 eV all of them do, a spread of 0.47 eV. The first polarisation lies along b and the last nearly perpendicular to the bc plane, 90° apart.", "Up to 12 eV, the mean ε₂, smoothed, has peaks of 4.7 at 6.5 eV and 7.6 at 9.3 eV.", "Spin–orbit coupling, which is left out, narrows the least direct gap by an estimated 0.07 eV, and may move the onsets by as much."], "on_the_method": {"known_error": "We have no test with 4f electrons held in the core, and in our tests on 54 other crystals with direct gaps over 1.2 eV, it missed the refractive index measured below the gap by 3% on average."}}, "run_times": {"this_property": ["Our DFT code, HSE06 single point with band energies (13 atoms, 36 k-points, bands at 4 k-points): 59 s on 16 vCPUs (AMD EPYC).", "Our DFT code, r²SCAN single point with independent-particle optics, 2 runs (13 atoms, 80 k-points): 13 s (1 k-point for the optics, 44 empty bands) and 2.8 min (62 empty bands) on 4 vCPUs (AMD EPYC).", "Together these used 28 vCPU-minutes."]}}